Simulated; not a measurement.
{"subject": "ZnTe with Al on 1.56% of the Zn sites (2.8×10²⁰ cm⁻³)", "series": ["Dopants on 1.56% of the Zn sites of ZnTe (2.8×10²⁰ cm⁻³)", "Al on Zn in ZnTe"], "host": {"name": "ZnTe", "space_group": "F-43m", "conventional_vectors_ang": {"a": [6.081, 0.0, 0.0], "b": [0.0, 6.081, 0.0], "c": [0.0, 0.0, 6.081]}, "about": "Its lattice was relaxed beforehand in our DFT code, with r²SCAN+rVV10.", "conduction_edge_at": "Γ", "valence_edge_at": "Γ"}, "cell": {"about": "One neutral dopant in a periodic cell with the undoped lattice, so the dopants form an ordered array, all of them substitutional, with no pairs, clusters or compensating defects. It doesn't show whether so much can be dissolved, or how much of it would be active in a real sample. In particular, one neutral dopant can't form a negative DX centre by taking another's electron.", "formula": "Zn63Te64Al", "nearest_dopants_apart_ang": 17.2, "vectors_ang": [[0.0, 12.163, 12.163], [12.163, 0.0, 12.163], [12.163, 12.163, 0.0]]}, "structure": {"method": "r²SCAN in VASP 6.6.1 (our patched build), on a k-mesh of 3×3×3, through Γ, with our own optimiser. PBEsol first relaxed 6 starts with no symmetry in a cell of 64 atoms: the dopant on its site, with its neighbours moved out or in, with a bond broken in either of two ways, and shaken. r²SCAN then relaxed the lowest few there, each with the symmetry that it nearly had, and the best once more with no symmetry and a bond stretched. The lowest, and up to three others that might be lower at this concentration, were then relaxed in this cell. A form with less symmetry is taken only if it's lower by about 0.03 eV. In r²SCAN, a dopant whose valence differs from the replaced atom's began with a moment, and unless one is given lost it, or was lower without it. A hybrid's own relaxation, which wasn't run, might trap a carrier that this leaves free.", "site": "Zn site, beside 4 Te", "point_group": "-43m", "keeps_the_site's_symmetry": true, "dopant's_move_ang": 0.0, "bonds_ang": ["Te 2.643", "Te 2.643", "Te 2.643", "Te 2.643"], "the_replaced_atom's_bonds_ang": ["Te 2.633", "Te 2.633", "Te 2.633", "Te 2.633"], "atoms_near_the_dopant_ang": ["Al 0.000 0.000 0.000", "Te 1.526 -1.526 -1.526", "Te -1.526 1.526 -1.526", "Te 1.526 1.526 1.526", "Te -1.526 -1.526 1.526"]}, "lattice_strain": {"no_result": "It's left out, as this cell's k-mesh is too coarse. "}, "bands": {"method": "Each method is a self-consistent run in VASP 6.6.1 (our patched build) on the structure above, with a Gaussian smearing of 0.08 eV and no spin–orbit coupling. Our own script unfolds its orbitals by projecting them on the host's Bloch states. A doped cell's band edge is where most of the weight of the host's edge state has gone, so the dopant's own states may lie in the gap beyond it. Where the dopant splits degenerate states, an edge or valley is the mean of those that fold onto one k-point of the cell. Changes are from the same cell with no dopant, and an edge's own shift is against the mean potential at the cores of the host's atoms beyond the dopant's neighbours. A share on an atom is that of the weight within all the atoms' spheres. Carriers count as free where over half of their orbital (or 35%, if that gives a whole number of them) lies on the host's few states nearest the edge, or nearly all on its nearest dozen, and the edge itself holds some. Two filled orbitals that share one such state evenly count as one. The plane waves reach 430 eV, with the PAW files Al_GW, Te_GW and Zn_GW. The undoped host's Fermi surface for that many carriers comes from fine k-meshes of its primitive cell, in the same method, at 0 K, and gives the rigid bands' values. The unfolded band's shift and slope at 4 pairs of k-points then give the values with the dopant, and those with the same carriers in a uniform background in its place. Those points lie away from the array's Bragg planes, on HSE06's surface for the nearest of 0.5, 1, 2 or 3 carriers in the cell. An ordered array also slows an orbital just by mixing in the host's states that it folds nearby, as a random alloy wouldn't. So the slope is divided by that which the same mixture of up to 14 of the nearest would have in the rigid bands. The Fermi level and the edges keep the array's repulsion between those states, except among nearly level ones, whose mean is taken. The optical mass is ne²/ε₀ωp², with ωp unscreened, so a measured plasma edge lies lower by about √ε∞. It has no enhancement by phonons. None of these functionals has the carriers' dynamical screening, which narrows a real doped crystal's gap, and only the hybrid has part of their exchange. The absorption edge is the lowest vertical transition that the carriers don't block, whether or not it's allowed, with no excitons or band tails. The band that holds no carriers is taken to shift as its edge does. The array folds host states near the conduction edge onto each other, and the dopant's self-consistent potential mixes them. The scattering potential is the root-mean-square matrix element between those that first become nearly level, about 0.42 eV from the edge and 0.90 Å⁻¹ apart, times the cell's volume. Where a second band is nearly level at the same wavevector, the mean includes the element with it too, which may be zero by symmetry. In the Born approximation the rate of scattering between them goes as its square. It isn't a mobility, and says nothing of scattering between other states. It's left out where the dopant mixes them strongly with further levels.", "known_error": "The masses missed our check against measured plasma energies: for 10 pairs of host and dopant, HSE06's median error was 32%, and the meta-GGAs' 19 to 34%. In HSE06, Mo in In₂O₃ got no mass, and counts as a miss. P in Ge was within 1%, Sn in In₂O₃ about 10% too light, C in GaAs 45% too heavy, and Nb in SrTiO₃ 65% too light. Two labs' masses for Al in ZnO themselves differ by a factor of 1.8. The rise of the absorption edge, or of the Fermi level over the valence edge, missed our check: for 10 donors in oxides and GaN, HSE06's was always above the measured one, by a median of 0.24 eV, or 82%, and the meta-GGAs' by 0.23 to 0.29 eV. It had the right order in 39 of the 41 pairs of one lab's samples that differ by over 0.05 eV. The gap's narrowing by carriers missed our check: for Si in β-Ga₂O₃ and Zn in GaAs, HSE06 gave only about 12% of that inferred from measurements, and the meta-GGAs about 5%. In our tests on F in ZnO and Al in Si, a cutoff of 620 eV with finer grids moved the meta-GGAs' change of gap, Fermi level and mass by at most 1%. For Al in 54 atoms of Si, a finer k-mesh moved HSE06's by 3%, 1% and under 1%. The array's shape matters. For 147 dopants in two shapes of cell, scaled to one concentration, r²SCAN's change of gap differed by a median of 0.012 eV (28% of it), and for one in ten by over 0.04 eV, or more than its own size. Between two shapes of cell, for 120 donors and acceptors in r²SCAN, the dopant's effect on the Fermi level differed by a median of 0.006 eV (2% of its depth), and for one in ten by over 0.04 eV (9%). Its effect on the mass differed by under 4% of the mass for nine in ten. ", "r²SCAN, a meta-GGA": {"k_mesh": "3×3×3, through Γ", "spin": "It was run without spin.", "outcome": "Each dopant gives 1 free electron to the host's conduction band, or 2.8×10²⁰ cm⁻³.", "undoped_gap_eV": 1.861, "gap_change_eV": -0.018, "conduction_edge": {"shift_eV": -0.042, "weight_kept_percent": 96, "on_the_dopant_percent": 2.4}, "valence_edge": {"shift_eV": -0.024, "weight_kept_percent": 98, "on_the_dopant_percent": 0.1}, "next_valleys": [{"band": "conduction", "at": "L", "from_the_edge_when_undoped_eV": 0.355, "change_eV": -0.01}], "free_electrons": {"with_the_dopant": {"fermi_level_above_the_conduction_edge_eV": 0.485, "fermi_level_above_the_valence_edge_eV": 2.328, "absorption_edge's_rise_eV": 0.499, "optical_mass_in_electron_masses": 0.233, "unscreened_plasma_energy_eV": 1.28}, "undoped_in_a_uniform_background": {"gap_change_eV": -0.004, "fermi_level_above_the_conduction_edge_eV": 0.485, "absorption_edge's_rise_eV": 0.513, "optical_mass_in_electron_masses": 0.23, "unscreened_plasma_energy_eV": 1.29}, "undoped_with_rigid_bands": {"fermi_level_above_the_conduction_edge_eV": 0.485, "absorption_edge's_rise_eV": 0.517, "optical_mass_in_electron_masses": 0.23, "unscreened_plasma_energy_eV": 1.29, "states_at_the_fermi_level_per_eV_cm3": 2.6e+21}, "rigid_bands'_change_with_spin_orbit_coupling": {"fermi_level's_depth_eV": -0.003, "optical_mass_percent": 1}}, "band_at_the_fermi_surface": {"slope_over_the_undoped_band's": 0.99, "at_each_pair_of_k_points": [0.98, 0.98, 0.98, 1.0], "with_only_the_seven_nearest_put_down_to_the_array": 0.98, "with_the_array's_own_slowing": 0.99, "weight_kept_percent": 97, "on_the_dopant_percent": 3.3, "mostly_in_its_shell": "s", "on_the_replaced_atom_when_undoped_percent": 0.8}, "scattering_potential_for_electrons_eV_ang3": 130.0}, "TASK, a meta-GGA made for band gaps": {"k_mesh": "3×3×3, through Γ", "spin": "It was run without spin.", "outcome": "Each dopant gives 1 free electron to the host's conduction band, or 2.8×10²⁰ cm⁻³.", "undoped_gap_eV": 2.624, "gap_change_eV": -0.016, "conduction_edge": {"shift_eV": -0.044, "weight_kept_percent": 97, "on_the_dopant_percent": 2.2}, "valence_edge": {"shift_eV": -0.028, "weight_kept_percent": 98, "on_the_dopant_percent": 0.1}, "next_valleys": [{"band": "conduction", "at": "L", "from_the_edge_when_undoped_eV": 0.262, "change_eV": -0.014}], "free_electrons": {"with_the_dopant": {"fermi_level_above_the_conduction_edge_eV": 0.384, "fermi_level_above_the_valence_edge_eV": 2.992, "absorption_edge's_rise_eV": 0.399, "optical_mass_in_electron_masses": 0.255, "unscreened_plasma_energy_eV": 1.22}, "undoped_in_a_uniform_background": {"gap_change_eV": -0.006, "fermi_level_above_the_conduction_edge_eV": 0.389, "absorption_edge's_rise_eV": 0.414, "optical_mass_in_electron_masses": 0.249, "unscreened_plasma_energy_eV": 1.24}, "undoped_with_rigid_bands": {"fermi_level_above_the_conduction_edge_eV": 0.389, "absorption_edge's_rise_eV": 0.42, "optical_mass_in_electron_masses": 0.249, "unscreened_plasma_energy_eV": 1.24, "states_at_the_fermi_level_per_eV_cm3": 2.8e+21}}, "band_at_the_fermi_surface": {"slope_over_the_undoped_band's": 0.98, "at_each_pair_of_k_points": [0.97, 0.96, 0.97, 0.99], "with_only_the_seven_nearest_put_down_to_the_array": 0.97, "with_the_array's_own_slowing": 0.99, "weight_kept_percent": 97, "on_the_dopant_percent": 2.1, "mostly_in_its_shell": "s", "on_the_replaced_atom_when_undoped_percent": 0.8}, "scattering_potential_for_electrons_eV_ang3": 96.0}, "LAK, a meta-GGA made for gaps and bonding": {"k_mesh": "3×3×3, through Γ", "spin": "It was run without spin.", "outcome": "Each dopant gives 1 free electron to the host's conduction band, or 2.8×10²⁰ cm⁻³.", "undoped_gap_eV": 2.135, "gap_change_eV": -0.028, "conduction_edge": {"shift_eV": -0.051, "weight_kept_percent": 91, "on_the_dopant_percent": 3.6}, "valence_edge": {"shift_eV": -0.023, "weight_kept_percent": 98, "on_the_dopant_percent": 0.1}, "next_valleys": [{"band": "conduction", "at": "L", "from_the_edge_when_undoped_eV": 0.255, "change_eV": -0.002}], "free_electrons": {"with_the_dopant": {"fermi_level_above_the_conduction_edge_eV": 0.404, "fermi_level_above_the_valence_edge_eV": 2.511, "absorption_edge's_rise_eV": 0.403, "optical_mass_in_electron_masses": 0.233, "unscreened_plasma_energy_eV": 1.28}, "undoped_in_a_uniform_background": {"gap_change_eV": -0.003, "fermi_level_above_the_conduction_edge_eV": 0.395, "absorption_edge's_rise_eV": 0.419, "optical_mass_in_electron_masses": 0.232, "unscreened_plasma_energy_eV": 1.28}, "undoped_with_rigid_bands": {"fermi_level_above_the_conduction_edge_eV": 0.395, "absorption_edge's_rise_eV": 0.422, "optical_mass_in_electron_masses": 0.232, "unscreened_plasma_energy_eV": 1.28, "states_at_the_fermi_level_per_eV_cm3": 2.6e+21}}, "band_at_the_fermi_surface": {"slope_over_the_undoped_band's": 1.0, "at_each_pair_of_k_points": [0.99, 1.0, 1.0, 1.0], "with_only_the_seven_nearest_put_down_to_the_array": 1.0, "with_the_array's_own_slowing": 1.0, "weight_kept_percent": 97, "on_the_dopant_percent": 3.5, "mostly_in_its_shell": "s", "on_the_replaced_atom_when_undoped_percent": 0.8}, "scattering_potential_for_electrons_eV_ang3": 140.0}, "no_result": {"HSE06": "It wasn't run in this cell."}, "agreement": "The methods agree on the number of free carriers. At the undoped lattice the gap narrows in r²SCAN, TASK and LAK. Against the rigid bands', the optical mass changes by no more than 8% in r²SCAN, TASK and LAK."}, "run_times": ["PBEsol relaxation of a doped cell in VASP, 6 runs (64 atoms): 334 to 1,466 s each on 16 vCPUs (AMD EPYC, Intel Xeon).", "r²SCAN relaxation of a doped cell in VASP, 3 runs (64 to 128 atoms): 1,319 to 10,041 s each on 32 vCPUs (AMD EPYC, Intel Xeon).", "r²SCAN bands of the doped cell in VASP (128 atoms): 4,650 s on 32 vCPUs (AMD EPYC).", "r²SCAN bands of the undoped cell in VASP (128 atoms): 5,258 s on 32 vCPUs (AMD EPYC).", "r²SCAN bands of the undoped cell with carriers in a uniform background in VASP (128 atoms): 2,907 s on 32 vCPUs (AMD EPYC).", "TASK bands of the doped cell in VASP (128 atoms): 8,696 s on 32 vCPUs (AMD EPYC).", "TASK bands of the undoped cell in VASP (128 atoms): 9,992 s on 32 vCPUs (Intel Xeon).", "TASK bands of the undoped cell with carriers in a uniform background in VASP (128 atoms): 18,402 s on 32 vCPUs (AMD EPYC).", "LAK bands of the doped cell in VASP (128 atoms): 2,840 s on 32 vCPUs (Intel Xeon).", "LAK bands of the undoped cell in VASP (128 atoms): 4,980 s on 32 vCPUs (AMD EPYC).", "LAK bands of the undoped cell with carriers in a uniform background in VASP (128 atoms): 4,039 s on 32 vCPUs (Intel Xeon).", "r²SCAN stress of the doped cell in VASP (128 atoms): 4,401 s on 60 vCPUs (Intel Xeon).", "r²SCAN stress of the undoped cell in VASP (128 atoms): 4,585 s on 60 vCPUs (Intel Xeon)."]}